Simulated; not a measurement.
{"formula": "Tl6TeO12", "space_group": "R-3", "property": "Seebeck coefficient against doping and temperature", "of": {"carriers": "electrons"}, "method": {"name": "Boltzmann equation at a constant relaxation time, on HSE06's bands with spin–orbit coupling, as our own script fitted them to its levels and r²SCAN's", "program": "The DFT code and BoltzTraP2 26.3.1", "known_error": "In our tests on five undoped semimetals at 300 K, it had the wrong sign in two, and missed the measured coefficients by 8 to 79 μV/K, while it gave another, Fe₂VAl, a false gap of about 1 eV. In later tests with the DFT code on ScAs and WSi₂, whose bands overlap by over 1 eV, it had the right signs, and missed their small coefficients by up to 7 μV/K. In our tests on 16 doped crystals with gaps under 1 eV in r²SCAN, it missed 66 measured coefficients by 20 μV/K in the median, and nine in ten by under 70."}, "notes": ["BoltzTraP2 interpolated the bands from 87 k-points that symmetry leaves distinct, and misses further points near the edges by about 3 meV.", "Each mass is that of one parabolic band with as many electrons and the same conductivity or Seebeck coefficient. Those are of the electrons alone, and count the undoped crystal's own among them.", "The values without an axis are for grains of all orientations side by side.", "While one sign of carrier conducts, the coefficient depends on how the relaxation time changes with energy, and not on its length. The second set of values has scattering in proportion to the density of states, which in doped crystals missed measurements by more, nearly always falling short, and sometimes had the wrong sign.", "The highest power factor is sought among the dopings of 10¹⁷ to 10²¹ per cm³ that give the coefficient the carriers' own sign, and leave the Fermi level within 0.5 eV of the gap.", "Doping only moves the Fermi level in the static crystal's bands, which is crude at 10²¹ per cm³. Phonon drag and polarons are left out, and whether the crystal can be so doped or so heated isn't calculated."], "caution": "Some of these results are doubtful; see the notes after them.", "values": {"net_doping_per_cm3": [1e+18, 1e+19, 1e+20, 1e+21], "seebeck_coefficient_microvolt_per_K": {"300 K": [-248, -89, -23, null], "600 K": [-336, -156, -46, null], "900 K": [-353, -203, -68, null]}, "seebeck_coefficient_with_scattering_by_density_of_states_microvolt_per_K": {"300 K": [-200, -57, -9, null], "600 K": [-284, -110, -20, null], "900 K": [-302, -151, -31, null]}, "seebeck_coefficient_by_axis_microvolt_per_K": {"a": {"300 K": [-248, -89, -23, null], "600 K": [-337, -156, -46, null], "900 K": [-353, -204, -69, null]}, "c": {"300 K": [-246, -89, -23, null], "600 K": [-336, -156, -46, null], "900 K": [-351, -203, -68, null]}}, "conductivity_over_relaxation_time_1e18_per_ohm_m_s": {"300 K": [0.19, 1.8, 14, null], "600 K": [0.18, 1.7, 14, null], "900 K": [0.25, 1.7, 14, null]}, "conductivity_over_relaxation_time_by_axis_1e18_per_ohm_m_s": {"a": {"300 K": [0.19, 1.8, 15, null], "600 K": [0.18, 1.8, 14, null], "900 K": [0.26, 1.7, 14, null]}, "c": {"300 K": [0.18, 1.7, 13, null], "600 K": [0.17, 1.6, 13, null], "900 K": [0.24, 1.6, 13, null]}}, "undoped_seebeck_coefficient_microvolt_per_K": {"600 K": -597, "900 K": -388}, "undoped_seebeck_coefficient_with_scattering_by_density_of_states_microvolt_per_K": {"600 K": -575, "900 K": -348}, "undoped_seebeck_coefficient_by_axis_microvolt_per_K": {"a": {"600 K": -600, "900 K": -390}, "c": {"600 K": -591, "900 K": -384}}, "undoped_conductivity_over_relaxation_time_1e18_per_ohm_m_s": {"600 K": 0.0061, "900 K": 0.15}, "undoped_conductivity_over_relaxation_time_by_axis_1e18_per_ohm_m_s": {"a": {"600 K": 0.0062, "900 K": 0.15}, "c": {"600 K": 0.0057, "900 K": 0.14}}, "undoped_carriers_of_each_sign_per_cm3": {"600 K": 3.3e+16, "900 K": 8.6e+17}, "fermi_level_above_the_conduction_band_bottom_eV": {"300 K": [0.0, 0.11, 0.46, null], "600 K": [-0.07, 0.09, 0.45, null], "900 K": [-0.12, 0.05, 0.44, null]}, "conductivity_mass_in_electron_masses": {"300 K": [0.15, 0.16, 0.2, null], "600 K": [0.16, 0.16, 0.2, null], "900 K": [0.17, 0.17, 0.21, null]}, "seebeck_mass_in_electron_masses": {"300 K": [0.14, 0.15, 0.17, null], "600 K": [0.15, 0.15, 0.17, null], "900 K": [0.15, 0.15, 0.17, null]}, "highest_power_factor_over_relaxation_time_1e10_W_per_m_K2_s": {"300 K": 1.5, "600 K": 4.2, "900 K": 7.7}, "doping_at_that_power_factor_per_cm3": {"300 K": 4e+18, "600 K": 1e+19, "900 K": 3e+19}, "seebeck_coefficient_at_that_power_factor_microvolt_per_K": {"300 K": -136, "600 K": -131, "900 K": -134}, "gap_of_these_bands_eV": 0.81}, "structure": {"cell": {"a": 9.711, "c": 9.519}, "sites": [["Tl", "18f", 0.0445, 0.2581, 0.6509], ["Te", "3a", 0, 0, 0], ["O", "18f", 0.0226, 0.2244, 0.399], ["O", "18f", 0.0387, 0.1833, 0.8885]], "relaxed_in": "r²SCAN", "starting_structure": "a measured one from the Crystallography Open Database"}, "ground_state": {"method": "r²SCAN", "program": "dft", "energy_above_hull_meV_per_atom": 0, "magnetic_order": "none"}, "notes_on_the_results": {"notes": ["The bands are r²SCAN's, corrected by a fit to HSE06's own levels at 48 k-points. Near the edges the fit misses a point that is left out of it by about 10 meV, on average.", "The bands have a gap of 0.81 eV, against a gap of 0.08 eV in r²SCAN with spin–orbit coupling.", "Within 0.3 eV of their bottom, the conduction bands have minima at Γ (one valley). Near the valence band's top the fit misses one of HSE06's own levels by 30 meV.", "The undoped crystal's own electrons and holes change the coefficient by 10 μV/K or more up to 10¹⁸ per cm³ at 900 K, and the second set's often at heavier doping and lower temperature too. Those values hang on the gap, and on giving electrons and holes the same relaxation time.", "The undoped values hang on the gap, and the coefficient above all on the assumption that electrons and holes have the same relaxation time. At 600 K they hold only for a perfect crystal, since a real one's defects can outnumber so few carriers. At 600 K the coefficient can be tens of μV/K off, since the sums count no state over 18 kT from the Fermi level. At 300 K the gap is too wide for the sums to give them.", "A null Seebeck coefficient at one doping is where the Fermi level would lie over 0.5 eV beyond the gap, which wasn't calculated.", "The remaining notes are on the crystal's structure and ground state.", "In r²SCAN, a gap as narrow as this crystal's is often half the real one, or less."]}, "run_times": {"this_property": ["r²SCAN+SOC single point with band energies, 7 runs (19 atoms, 250 k-points): from 22 s (bands at 6 k-points) to 48 s (bands at 31 k-points) on 16 vCPUs (AMD EPYC), summing to 3.8 min.", "Gaussian-process model of a hybrid's correction to the bands, 4 runs: 1 to 3 s each on 4 vCPUs (AMD EPYC), summing to 8 s.", "HSE06+SOC single point with band energies, 6 runs (19 atoms, 3×3×3 k-mesh, light settings): from 82 s (bands at 6 k-points) to 1.7 min (bands at 9 k-points) on 32 vCPUs (AMD EPYC), summing to 8.8 min.", "BoltzTraP2, band interpolation and Boltzmann transport (19 atoms, 14 bands, 87 irreducible k-points): 17 s on 4 vCPUs (AMD EPYC).", "BoltzTraP2, band interpolation and search for valleys (19 atoms, 14 bands, 87 irreducible k-points): 10 s on 4 vCPUs (AMD EPYC).", "Together these used 5.8 vCPU-hours."]}}